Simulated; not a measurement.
{"formula": "LaAg3Zn2", "space_group": "Cmcm", "property": "electric field gradients and quadrupole couplings", "method": {"name": "r²SCAN", "program": "dft", "known_error": "In our tests on 74 crystals, 83 quadrupole couplings of various elements lay typically 10% from the measured ones, and within 25% four times in five, though small ones can be far off."}, "notes": ["The gradients are for atoms at rest. Vzz is the tensor's principal value of largest size. A coupling is the size of eQVzz/h, for the isotope's tabulated quadrupole moment Q (Stone, IAEA, INDC(NDS)-0833, 2021). A site's number counts its element's sites in the structure's order."], "caution": "Some of these results are doubtful; see the notes after them.", "values": {"sites": {"La": {"Vzz_1e21_V_per_m2": 5.42, "asymmetry": 0.61, "Vzz_axis": "along b (towards a neighbouring Ag)", "isotope": "139La", "quadrupole_coupling_size_MHz": 27.0, "highest_NQR_line_MHz": 5.57}, "Ag1": {"Vzz_1e21_V_per_m2": 4.4, "asymmetry": 0.4}, "Ag2": {"Vzz_1e21_V_per_m2": -6.94, "asymmetry": 0.73}, "Zn": {"Vzz_1e21_V_per_m2": -1.54, "asymmetry": 0.1, "isotope": "67Zn", "quadrupole_coupling_size_MHz": 4.56, "highest_NQR_line_MHz": 1.36}}}, "structure": {"cell": {"a": 10.154, "b": 8.939, "c": 5.331}, "sites": [["La", "4c", 0, 0.1777, 0.25], ["Ag", "4c", 0, 0.5472, 0.25], ["Ag", "8g", 0.1807, 0.7741, 0.25], ["Zn", "8e", 0.2726, 0, 0]], "relaxed_in": "r²SCAN", "starting_structure": "a calculated one from the Alexandria database"}, "ground_state": {"method": "r²SCAN", "program": "dft", "energy_above_hull_meV_per_atom": 37, "magnetic_order": "none"}, "notes_on_the_results": {"notes": ["At Ag1, Ag2 and Zn, a coarser mesh of k-points may change the gradient by up to a quarter, or by 0.04 × 10²¹ V/m² where it is small."]}, "run_times": {"this_property": ["r²SCAN single point with electric field gradients (12 atoms, 768 k-points): 28 s on 16 vCPUs (Intel Xeon).", "r²SCAN single point with electric field gradients (12 atoms, 360 k-points): 85 s on 4 vCPUs (Intel Xeon).", "Together these used 13 vCPU-minutes."]}}